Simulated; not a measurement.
{"material": "amorphous Ga₂₂Se₇₈", "family": "selector and phase-change alloys", "design": {"base": "Se", "second": "Ga", "second_percent": 22, "third": null, "third_percent": 0, "fourth": null, "fourth_percent": 0}, "nominal_atomic_percent": {"Ga": 22.0, "Se": 78.0}, "method": "One cell of this glass. A learned potential (a NEP) made a melt of about 100 atoms at 1400 K. The DFT code then cooled it on r²SCAN+rVV10's own forces, from 1200 to 300 K at 14 K/ps under 0.3 GPa, at Γ, with large-core PAW datasets, a cutoff of 300 eV, a smearing of 0.15 eV, steps of 10 fs and a loose convergence of the electrons. It then relaxed the atoms and the volume at 0 K, with its usual datasets. One cell's values scatter about the glass's. The load was chosen to bring six trial glasses near their measured densities when a learned potential cooled them. So fast a quench leaves more disorder than a real glass has, and the composition may really crystallise or unmix. The DFT code calculated the cells in r²SCAN+rVV10 at Γ, without spin. A cell counts as relaxed if no force is over 0.15 eV/Å. A learned potential proposes how the ions follow a strain or a field, and directions in which it slides are pinned. That can leave one cell's modulus a fifth too high. The moduli are Voigt's averages, an upper bound. Neighbours are counted within 0.4 Å of the sum of their covalent radii but not across four-membered rings, and their means are over the atoms. The mean bond length averages each kind of bond's median. The formation energy is from the elements' crystals, in the same build and at the same cutoff but on their own k-meshes, with no correction. The electrons' responses are plain r²SCAN's. ε∞ and the Born charges are by perturbation theory, on a shifted 2×2×2 mesh. The spectrum is the DFT code's, of independent electrons on a 2×2×2 mesh, with the empty bands raised by HSE06's shift. Tauc's line is fitted where α is 100,000 to 400,000 per cm. The index is at 1550 nm, from that spectrum alone. The index leaves out the defects' absorption, below the Tauc gap or under 0.25 eV in r²SCAN. From that cut up to the foot of the range of Tauc's fit, or to 0.2 eV above the cut if that is higher, ε₂ is capped by a curve of Tauc's form, (1 − cut/E)², which is scaled to meet the spectrum there, so that ε₂ falls to zero with no step. That shape is a choice. The cut, and the share of ε₂ that the cap keeps, are the whole glass's. A nearly gapless cell's index can be a fifth from the others'.", "check_against_measurements": "None of these values has been checked against measurements.", "atoms_in_the_cell": {"Ga": 22, "Se": 78}, "density_g_per_cm3": 4.401, "youngs_modulus_gpa": null, "mean_coordination": 2.7, "mean_bond_length_angstrom": 2.408, "formation_energy_ev_per_atom": -0.269, "refractive_index": 2.649, "tauc_gap_ev": 1.497, "bulk_modulus_gpa": null, "shear_modulus_gpa": null, "electronic_dielectric_constant": 7.157, "hse06_gap_between_levels_at_gamma_ev": 1.204, "failures": [], "structure_relaxed_by_dft": {"cubic_cell_side_angstrom": 14.265, "positions_angstrom": {"Ga": [[2.058, 9.618, 0.97], [11.755, 10.196, 11.277], [10.383, 9.322, 3.41], [7.763, 6.085, 4.415], [9.554, 8.316, 7.005], [5.988, 13.333, 11.167], [13.474, 3.805, 9.928], [5.346, 9.818, 11.069], [2.5, 9.228, 8.756], [5.517, 12.295, 8.063], [13.818, 10.737, 3.948], [8.927, 8.982, 9.902], [5.56, 12.384, 14.129], [2.861, 9.749, 5.059], [9.19, 5.502, 8.231], [8.471, 3.081, 1.217], [11.506, 2.874, 13.477], [12.273, 7.433, 9.577], [8.89, 11.706, 12.55], [7.352, 14.22, 6.02], [12.277, 1.422, 7.228], [14.145, 1.174, 11.903]], "Se": [[9.947, 10.307, 8.18], [6.384, 10.77, 1.371], [7.704, 7.4, 8.43], [1.686, 8.463, 6.718], [5.467, 6.019, 5.199], [4.399, 7.712, 11.802], [9.587, 1.499, 2.593], [12.94, 1.009, 4.852], [8.567, 8.337, 4.798], [12.543, 13.622, 8.374], [10.107, 6.292, 1.516], [9.949, 8.639, 1.16], [4.451, 9.082, 0.76], [9.529, 13.644, 6.73], [4.045, 14.121, 0.571], [1.245, 11.793, 0.388], [9.289, 3.611, 13.342], [12.058, 2.183, 11.188], [1.383, 2.715, 10.627], [8.802, 4.518, 5.911], [10.636, 7.974, 11.306], [4.308, 11.71, 12.108], [7.444, 13.631, 13.102], [1.744, 5.275, 2.785], [4.812, 3.84, 4.565], [11.419, 13.146, 4.11], [10.885, 4.039, 4.728], [5.963, 0.729, 2.607], [2.987, 7.045, 10.047], [3.929, 4.098, 2.425], [1.174, 7.867, 13.853], [11.823, 0.812, 0.408], [13.937, 6.293, 5.314], [1.071, 4.481, 4.906], [12.167, 9.332, 4.957], [13.373, 3.465, 7.62], [8.446, 12.383, 1.814], [6.943, 4.81, 10.876], [6.105, 2.484, 1.035], [5.114, 9.361, 4.42], [12.053, 5.853, 3.92], [4.838, 9.988, 8.685], [6.47, 1.815, 7.307], [1.962, 4.336, 12.332], [13.152, 9.788, 9.219], [0.402, 3.244, 1.302], [7.928, 5.495, 2.047], [9.362, 11.573, 3.844], [4.342, 5.968, 8.385], [4.744, 7.752, 2.761], [3.72, 14.08, 8.768], [11.27, 6.582, 7.529], [2.6, 12.902, 1.969], [1.299, 9.183, 3.264], [4.552, 0.914, 10.677], [4.208, 1.417, 7.025], [10.562, 12.223, 10.981], [0.517, 13.27, 11.287], [10.157, 11.509, 0.372], [7.687, 1.628, 4.07], [5.903, 12.35, 5.727], [0.745, 0.002, 5.181], [13.193, 8.342, 0.099], [5.052, 4.142, 9.642], [8.749, 3.769, 9.769], [2.812, 12.075, 5.789], [7.631, 9.613, 11.882], [0.964, 9.942, 10.422], [13.246, 4.531, 0.056], [0.506, 13.963, 9.034], [12.97, 12.374, 2.466], [2.572, 3.092, 14.091], [0.407, 12.009, 6.021], [7.37, 12.7, 9.413], [13.812, 6.029, 10.663], [9.902, 1.678, 7.154], [14.141, 0.902, 0.121], [12.846, 10.467, 13.376]]}}, "notes_on_the_results": {"why_null": "Values of youngs_modulus_gpa, bulk_modulus_gpa and shear_modulus_gpa that aren't known to be sound are left out."}, "run_times": ["melt and quench on a learned NEP in LAMMPS, and an anneal on PET-MAD-S 1.6, of which only 4 hot melts are used here, 6 runs (100 atoms): 743 to 1,315 s each on 4 vCPUs (AMD EPYC, Intel Xeon).", "r²SCAN+rVV10 dynamics in the DFT code, for one of a quench's four stages, 16 runs (100 atoms): 167 to 242 s each on one H100.", "r²SCAN+rVV10 relaxation, 4 runs (100 atoms): 108 to 417 s each on 8 vCPUs (AMD EPYC, Intel Xeon).", "r²SCAN optical spectrum and HSE06 levels in the DFT code, 4 runs (100 atoms): 126 to 255 s each on 16 vCPUs (AMD EPYC, Intel Xeon).", "r²SCAN+rVV10 elastic constants in the DFT code, with the ions' moves proposed by the learned potential PET-MAD-S 1.6, 4 runs (100 atoms): 175 to 422 s each on 16 vCPUs (AMD EPYC, Intel Xeon).", "r²SCAN response to a field in the DFT code (100 atoms): 25 s on one H100.", "r²SCAN+rVV10 force constants in the DFT code, along moves proposed by the learned potential PET-MAD-S 1.6 (100 atoms): 158 s on 16 vCPUs (AMD EPYC)."]}